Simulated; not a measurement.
{"formula": "BaPtAg", "space_group": "P-6m2", "property": "optical response and colour of a metal", "method": {"name": "r²SCAN", "program": "dft", "known_error": "In our tests on 21 metals, its reflectance near 633 nm missed the measured one by 4 percentage points in the median, but by 19 to 28 in copper, TiN and AuAl₂, and in an earlier test by 38 in VN."}, "notes": ["The spectrum is that of independent particles, without local fields or spin–orbit coupling. The free electrons' damping isn't calculated, but taken as 0.1 eV. The transitions between bands are smeared by 0.1 eV, and their lifetimes, which would smooth peaks and dips, are left out.", "A reflectance is a flat surface's at normal incidence, and the colour is that of its mirror reflection in daylight. They and ε are means over polarisations. The film is free-standing and has that mean ε, and the sunlight is AM1.5G. The sphere is far smaller than the wavelength, and a value for a range is a mean over photon energy. The dip is the lowest clear local minimum from 390 to 750 nm, and its place is only rough.", "r²SCAN puts the filled d bands of Ag too high, so any transitions from them begin too low, in a true metal by some tenths of an eV.", "The lowest plasmon is taken as the first energy at which ε₁ rises through zero with an ε₂ under 2, or under 5 if that zero is sharp. The strongest peak of energy loss can lie far higher."], "values": {"unscreened_plasma_energy_of_free_electrons_eV": 3.96, "least_unscreened_plasma_energy_over_polarisations_eV": 2.47, "polarisation_of_plasmon_and_onset": "across c", "lowest_plasmon_eV": 6.5, "interband_onset_eV": null, "reflectance_percent": {"450 nm": 43, "550 nm": 36, "633 nm": 39, "650 nm": 40}, "permittivity_at_633_nm": {"ε1": 3.9, "ε2": 10}, "dip_in_reflectance": {"wavelength_nm": 560, "reflectance_percent": 36}, "interband_ε2": {"0.5 eV": 4.0, "0.75 eV": 3.9, "1 eV": 4.6, "1.25 eV": 9.9, "1.5 eV": 14, "2 eV": 9.9, "3 eV": 11, "5 eV": 4.1}, "colour_CIELAB": {"L*": 68, "a*": 3, "b*": -6, "C*": 6}, "sunlight_absorbed_by_an_opaque_piece_percent": 57, "daylight_through_a_10_nm_film_percent": 40, "width_of_hyperbolic_range_eV": 0.13, "absorption_of_a_small_sphere_in_water_um2_per_um3": {"400 to 700 nm": 16, "700 to 1350 nm": 7.3}, "mean_interband_ε2_from_800_to_2500_nm": 7.3}, "structure": {"cell": {"a": 4.651, "c": 4.373}, "sites": [["Ba", "1a", 0, 0, 0], ["Pt", "1d", "1/3", "2/3", 0.5], ["Ag", "1f", "2/3", "1/3", 0.5]], "relaxed_in": "r²SCAN", "starting_structure": "a calculated one from the Alexandria database"}, "ground_state": {"method": "r²SCAN", "program": "dft", "energy_above_hull_meV_per_atom": 92, "magnetic_order": "none"}, "notes_on_the_results": {"notes": ["The free electrons' plasma energy is 3.96 eV (4.5 across c and 2.5 along c). The plasmon is given for light polarised across c, where the crystal conducts best. That polarisation's ε₁ first rises through zero at 1.04 eV, but with an ε₂ of 8.3 that is too damped to count as a plasmon. The lowest zero that is sharp, or has little loss, is the plasmon at 6.50 eV. By axis, the lowest plasmons are: 6.50 eV (a zero at 1.04 eV is too damped) across c and 0.69 eV along c.", "Up to 8 eV, the mean ε₂ of the transitions between bands has local peaks of 15 at 1.5 eV, 13 at 2.6 eV and 3.0 at 7.2 eV. For light polarised across c, the ε₂ of the transitions between bands is already over 1 at 0.3 eV, the lowest energy that is looked at, so no onset is given. A clear window, in which it stays under 1 just above the plasmon, is looked for only where the plasmon lies under 5 eV.", "At 633 nm, depending on the polarisation, it reflects 42% across c and 34% along c, a contrast of 8 points.", "Between 0.5 and 5 eV, a small sphere of it in water absorbs with its most prominent peak at 0.62 eV, where its cross-section for each volume is 8.7 μm² per μm³ and ε is −3.3 + 2.7i for the polarisation that absorbs most. By 5 eV that cross-section has risen further, to 116. The sphere's plasmon needs ε₁ near −3.5 and a small ε₂.", "From 0.75 eV to 0.88 eV the crystal is hyperbolic: ε₁ is negative for one polarisation and positive for another, and in both larger in size than ε₂. The loss matters least at 0.78 eV, where ε is −16 + 9.9i across c and 3.0 + 1.6i along c. Its lower end is set by the positive ε₁, and just beyond it ε is 1.7 + 1.8i along c. Its upper end is set by the negative ε₁, and just beyond it ε is −8.3 + 8.6i across c."]}, "run_times": {"this_property": ["r²SCAN single point with independent-particle optics (3 atoms, 10×10×10 k-mesh, 58 bands, k·p interpolation between the k-points): 43 s on 4 vCPUs (Intel Xeon)."]}}